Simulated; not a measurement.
{"formula": "YMgNi17", "space_group": "R3m", "property": "orbital make-up of the electronic states", "method": {"name": "r²SCAN, with Löwdin's projections of the states", "program": "our DFT code", "known_error": "In our tests on 61 crystals, our DFT code and VASP agreed within 0.05 eV on a centre and 1 point on a share nine times in ten, but another choice of orbitals often changes a share by 10 to 60% of itself, and typically moves a centre by 0.1 eV, or by 0.3 for an early metal's d and 0.7 for a metal's p."}, "notes": ["Our DFT code projects the states on free atoms' orbitals, made orthogonal by Löwdin's method, and our own script averages over energy, so counts and shares are approximate.", "A shell's centre is the mean energy of the middle 80% of its filled states, over all its element's atoms, and its marks are the means around their 10% and 90% points. Its count includes its share of the bonds, so a formally empty shell has one too.", "Energies are from the Fermi level, and states are counted down to −12 eV, or −17 for Y 4d. A shell may have gaps between its marks, so its centre is a mean and needn't be a level. Weight in a distant band can pull a mark far out, and the centre too.", "Densities of states are of both spins, and are converged to about 5%, except beside narrow peaks and in dips. Those at the Fermi level are averaged over about 0.1 eV, so beside a steep edge they take in its tail.", "The rest of the states lies in shells that aren't named, such as most elements' outer s, or in no orbital, as between the atoms. Most metals' empty p shells aren't projected on, so their neighbours' counts and shares take in part of that weight.", "The d shell of Y is wide enough to take in part of the neighbours' states, so its weight in the filled states and at the Fermi level can be too high.", "The remaining notes are on the crystal's structure and ground state.", "r²SCAN can give a metal moments that are too large, or that the real one lacks, and can choose the wrong order."], "structure": {"cell": {"a": 8.155, "c": 11.889}, "sites": [["Y", "3a", 0, 0, 0.0004], ["Mg", "3a", 0, 0, 0.3182], ["Ni", "3a", 0, 0, 0.5581], ["Ni", "3a", 0, 0, 0.756], ["Ni", "9b", 0.168, 0.832, 0.4925], ["Ni", "9b", 0.1691, 0.8309, 0.1453], ["Ni", "9b", 0.1693, 0.8307, 0.839], ["Ni", "18c", 0.04, 0.3717, 0.3255]], "relaxed_in": "r²SCAN", "starting_structure": "a calculated one from the Alexandria database"}, "values": {"filled_shells": {"Y 4d": {"electrons_per_atom": 2.3, "centre_eV": -2.97, "lower_mark_eV": -5.3, "upper_mark_eV": -0.9}, "Ni 3d": {"electrons_per_atom": 8.8, "centre_eV": -2.19, "lower_mark_eV": -4.1, "upper_mark_eV": -0.6}}, "states_at_the_fermi_level_per_eV_per_atom": 0.98, "mean_states_per_eV_per_atom_in_ranges_from_the_fermi_level": {"−1.5 to 0 eV": 1.94, "−0.3 to 0 eV": 1.02, "0 to 0.3 eV": 1.07, "0 to 1.5 eV": 0.61}, "shares_at_the_fermi_level_percent": {"Ni 3d": 90, "Y 4d": 1, "the rest": 9}, "states_at_the_fermi_level_per_eV_per_atom_of_its_element": {"Y 4d": 0.21, "Ni 3d": 0.98}}, "ground_state": {"method": "r²SCAN", "program": "our DFT code", "energy_above_hull_meV_per_atom": 56, "magnetic_order": "ferromagnetic"}, "notes_on_the_results": {"notes": ["Within 1.5 eV of the Fermi level the density of states, per eV and atom and averaged over about 0.1 eV, is highest (2.82) at −1.25 eV. Within 1.5 eV of the Fermi level it is lowest (0.34) at +1.10 eV."]}, "run_times": {"this_property": ["Our DFT code, r²SCAN single point with density of states (19 atoms, 6×6×6 k-mesh, 11×11×11 k-mesh for the density of states, spin-polarised): 3.9 min on 16 vCPUs (Intel Xeon)."]}}